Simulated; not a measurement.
{"formula": "In5S5Cl", "space_group": "P2_1/m", "property": "dielectric response", "method": {"name": "r²SCAN perturbation theory, at 0 K", "program": "dft", "known_error": "In our tests against measurements, in r²SCAN, electronic permittivities of main-group and closed-shell compounds were typically 4% too high (65 crystals), and static ones from 20 to 40 were 16% off (20, mostly measured at room temperature)."}, "notes": ["The indices and the reflectance, at normal incidence, hold well below the gap and above the vibrations, and the polarisability is by Clausius and Mossotti's relation. A single permittivity is a mean over directions, and the single index and the reflectance follow from the mean electronic permittivity. The principal indices are listed lowest first, and the birefringence is their spread.", "Tensors have x along a and y in the plane of a and b, and a Born tensor is that of the atom at its site's listed position, with a row for each direction of the field. An element's sites are numbered in the structure's order.", "The listed frequencies are harmonic, at Γ and transverse, with each degenerate set given once. Stability away from Γ wasn't calculated.", "The remaining notes are on the crystal's structure and ground state.", "The gap in r²SCAN is typically 20 to 30% too narrow, by our tests."], "structure": {"cell": {"a": 8.979, "b": 3.932, "c": 15.253, "beta": 93.8}, "sites": [["In", "2e", 0.0429, 0.25, 0.1445], ["In", "2e", 0.1365, 0.25, 0.5635], ["In", "2e", 0.3665, 0.25, 0.3428], ["In", "2e", 0.6569, 0.25, 0.9457], ["In", "2e", 0.7622, 0.25, 0.2089], ["S", "2e", 0.0344, 0.25, 0.4005], ["S", "2e", 0.1665, 0.25, 1.0008], ["S", "2e", 0.3175, 0.25, 0.6998], ["S", "2e", 0.5348, 0.25, 0.0991], ["S", "2e", 0.791, 0.25, 0.7977], ["Cl", "2e", 0.673, 0.25, 0.4925]], "relaxed_in": "r²SCAN", "starting_structure": "a measured one from the Crystallography Open Database"}, "values": {"static_permittivity": 26.9, "electronic_permittivity": 7.1, "ionic_permittivity": 19.8, "refractive_index": 2.67, "principal_refractive_indices": [2.612, 2.642, 2.74], "birefringence": 0.128, "reflectance_below_the_gap": 0.206, "electronic_polarisability_Å3_per_formula_unit": 43.0, "static_permittivity_tensor": [[27.9, 0, 4.5], [0, 31.6, 0], [4.5, 0, 21.2]], "electronic_permittivity_tensor": [[7.51, 0, 0.04], [0, 6.98, 0], [0.04, 0, 6.82]], "born_charges_e": [{"site": "In1", "mean": 2.63, "tensor": [[2.69, 0, -0.19], [0, 3.01, 0], [0.11, 0, 2.18]]}, {"site": "In2", "mean": 3.41, "tensor": [[2.73, 0, 0.35], [0, 3.78, 0], [0.57, 0, 3.71]]}, {"site": "In3", "mean": 2.43, "tensor": [[2.66, 0, 0.2], [0, 2.05, 0], [0, 0, 2.58]]}, {"site": "In4", "mean": 3.56, "tensor": [[3.96, 0, -0.37], [0, 4.07, 0], [-0.56, 0, 2.64]]}, {"site": "In5", "mean": 2.55, "tensor": [[2.33, 0, 0.45], [0, 2.61, 0], [0.14, 0, 2.72]]}, {"site": "S1", "mean": -2.22, "tensor": [[-2.11, 0, -0.04], [0, -2.29, 0], [-0.08, 0, -2.28]]}, {"site": "S2", "mean": -2.56, "tensor": [[-2.53, 0, 0.06], [0, -2.77, 0], [0.11, 0, -2.37]]}, {"site": "S3", "mean": -2.49, "tensor": [[-2.1, 0, 0.09], [0, -2.85, 0], [0.09, 0, -2.52]]}, {"site": "S4", "mean": -2.56, "tensor": [[-3.24, 0, -0.64], [0, -2.16, 0], [-0.39, 0, -2.27]]}, {"site": "S5", "mean": -2.72, "tensor": [[-2.64, 0, -0.12], [0, -3.35, 0], [-0.41, 0, -2.17]]}, {"site": "Cl", "mean": -2.02, "tensor": [[-1.74, 0, 0.2], [0, -2.09, 0], [0.43, 0, -2.23]]}], "infrared_active_frequencies_cm-1": [24, 29, 33, 40, 55, 58, 61, 72, 73, 96, 104, 126, 130, 148, 170, 179, 191, 195, 211, 221, 230, 237, 239, 247, 263, 263, 278, 287, 296, 328], "permittivity_that_each_adds": [4.59, 4.58, 0.34, 0.04, 1.28, 0.23, 0.93, 0.0, 0.16, 0.11, 1.36, 0.99, 0.17, 0.31, 0.03, 0.11, 0.74, 1.33, 0.57, 0.51, 0.31, 0.07, 0.43, 0.15, 0.18, 0.05, 0.03, 0.13, 0.05, 0.03], "other_optical_frequencies_cm-1": [22, 25, 47, 51, 54, 56, 60, 69, 75, 78, 81, 97, 112, 119, 122, 148, 165, 173, 190, 192, 223, 223, 235, 242, 242, 253, 255, 265, 269, 287, 295, 306, 334], "highest_polar_longitudinal_frequency_cm-1": 333}, "ground_state": {"method": "r²SCAN", "program": "dft", "energy_above_hull_meV_per_atom": 7, "magnetic_order": "none"}, "notes_on_the_results": {"notes": ["Of the 19.8 that the ions add to the mean permittivity, 4.59 comes from the vibration at 24 cm⁻¹ (kinetic energy 95% In) and 4.58 from that at 29 cm⁻¹ (89% In). The polar vibrations' mean frequency, weighted by what each adds and taken over inverse squares, is 37 cm⁻¹.", "The lowest optical vibration's kinetic energy is 100% In, and the highest one's 94% S.", "The structure's symmetry forbids piezoelectricity."]}, "run_times": {"this_property": ["r²SCAN DFPT Γ-point phonons, permittivity and Born charges with their ground state (22 atoms, 30 k-points, further k-points of its own for the field's response): 2.5 min on 16 vCPUs (Intel Xeon).", "r²SCAN DFPT Γ-point phonons with their ground state (22 atoms, 120 k-points): 5.2 min on 16 vCPUs (Intel Xeon).", "Together these used 2.0 vCPU-hours."]}}